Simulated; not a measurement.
{"formula": "SrCaMgSbAs", "space_group": "Cmc2_1", "property": "point defect", "of": {"defect": "Ni on Mg's site"}, "method": {"name": "HSE06 supercell at one k-point, with the atoms held where r²SCAN+rVV10 left them after a search in PBEsol, and corrected for its size", "program": "VASP 6.6.1, with our DFT code for the band gap and the permittivities, and pydefect 0.10.1 for the correction", "known_error": "Twelve levels of V to Ni in five semiconductors, none an oxide or halide, lay 0.2 eV too near the valence band on average and up to 0.75."}, "notes": ["Charges from +4 to −2 were calculated, in a supercell of 50 atoms whose images lie 11.7 Å apart. There, at one mean-value k-point, away from Γ, VASP relaxed 32 defect structures with PBEsol, and then, with r²SCAN+rVV10, the best at each charge that the defect held. A relaxation stops, often at its first step in the second functional, once it is predicted to gain under 4 meV more in the first or 8 meV in the second, and that gain is counted. One that runs out of steps may have up to 50 meV left. The size correction (after Kumagai and Oba) uses a static permittivity of 13.5 to 15.1 by axis.", "Where Ni has a partly filled d or f shell, its levels are less sure, since its structures and spins come from semilocal functionals, and a hybrid too can misplace such a shell.", "An electron that might trap itself beside it wasn't sought. Only the nearest neighbours are listed, so longer bonds may be left out.", "The remaining notes are on the crystal's structure and ground state.", "The gap in r²SCAN+rVV10 is typically 20 to 30% too narrow, by our tests.", "With spin–orbit coupling a gap in r²SCAN+rVV10 is usually too narrow, so it needn't be nearer the real one than the gap without."], "values": {"host_band_gap_eV": 1.56, "stable_charges": [0, -1], "transition_levels": [{"charges": "0/-1", "above_valence_band_eV": 0.62, "below_conduction_band_eV": 0.94}]}, "structure": {"cell": {"a": 4.494, "b": 17.094, "c": 7.605}, "sites": [["Sr", "4a", 0, 0.2106, 0], ["Ca", "4a", 0, 0.0344, 0.3557], ["Mg", "4a", 0, 0.4036, 0.1879], ["Sb", "4a", 0, 0.4348, 0.5639], ["As", "4a", 0, 0.1676, 0.5975]], "relaxed_in": "r²SCAN+rVV10", "starting_structure": "a calculated one from the Open Quantum Materials Database"}, "ground_state": {"method": "r²SCAN+rVV10", "program": "our DFT code", "energy_above_hull_meV_per_atom": 0, "magnetic_order": "none"}, "notes_on_the_results": {"notes": ["VASP then ran HSE06 on five of the defect's structures and on the perfect cell, with the atoms held. Those are the states that were stable in r²SCAN or might become so, with any other spin that lay lowest in PBEsol but that neither of the two could hold, and the hybrid hasn't tested any other charge. The valence-band top is the perfect cell's highest level, moved by r²SCAN's step from its k-point to the true top, and the gap of 1.6 eV is HSE06's by our DFT code. These values leave out spin–orbit coupling, which narrows the ground state's gap by 0.14 eV.", "As the Fermi level rises through the gap, the defect's charge goes from 0 to −1. (0/−1) lies 0.62 eV above the valence-band top and 0.94 eV below the conduction-band bottom. No positive state was found to be stable in the gap (though the crossing (+1/0) lies only 0.20 eV inside the valence band).", "Counting from the valence-band top, the study from r²SCAN+rVV10's energies, in the same gap, has (+1/0) at 0.05 eV; (0/−1) at 0.81 eV.", "At a charge of 0, with two unpaired electrons and 86% of the atoms' spin on one Ni, it has 2 As at 2.48 Å and 2 Sb at 2.78 Å, where Mg had 2 As at 2.65 Å and 2 Sb at 2.91 Å. At a charge of −1, with one unpaired electron and 98% of the atoms' spin on one Ni, it has 2 As at 2.52 to 2.55 Å and 2 Sb at 2.79 to 2.84 Å, where Mg had 2 As at 2.65 Å and 2 Sb at 2.91 Å."]}, "run_times": {"this_property": ["Our DFT code, r²SCAN single point, 2 runs (10 atoms): 16 s (45 k-points) and 40 s (160 k-points) on 4 vCPUs (Intel Xeon).", "Our DFT code, r²SCAN single point with band energies, 2 runs (10 atoms, 45 k-points): 20 s (bands at 8 k-points) and 54 s (bands at 62 k-points) on 4 vCPUs (Intel Xeon).", "Our DFT code, HSE06 single point with band energies (10 atoms, 48 k-points, bands at 1 k-point): 2.4 min on 16 vCPUs (Intel Xeon).", "Our DFT code, r²SCAN single point with band energies (10 atoms, 80 k-points, bands at 4 k-points): 21 s on 4 vCPUs (Intel Xeon).", "Our DFT code, r²SCAN DFPT Γ-point phonons, permittivity and Born charges with their ground state (10 atoms, 80 k-points, further k-points of its own for the field's response): 56 s on 16 vCPUs (AMD EPYC).", "pydefect, finite-size charge corrections, 43 runs: 1 to 4 s each on 4 vCPUs, summing to 1.7 min.", "Its runs, timed or not, include those on the perfect crystal, and the semilocal search for the defect's structures."]}}